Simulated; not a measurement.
{"formula": "UOsB4", "space_group": "Cmmm", "property": "surface energy and work function", "of": {"face": "(1 1 0)", "termination": "2 B, with U at 0.46 Å beneath it as cut"}, "method": {"name": "r²SCAN on a slab", "program": "dft", "known_error": "In our r²SCAN tests on four faces of Fe and Ni, work functions were 0.25 to 1.0 eV too low, and Fe's mean surface energy matched measurement; other magnets' are untested."}, "notes": ["The slab was started in the crystal's magnetic order, and no other was tried at the face.", "Its f electrons can settle in other orbitals than the crystal's, which isn't checked directly. In our tests that moved a metal's surface energy by about 0.1 J/m², and made an oxide's far too high.", "The surface stress is rough: in our test on one face of a metal, it went from 0.8 to 1.9 N/m with the mesh and the thickness.", "The moments are sizes, for each element's outermost atoms, however deep those lie. Each is within a sphere whose radius is about 0.4 of its atom's shortest bond, so a change in that bond at the face changes the value by that alone.", "The cut breaks 37.7 U–B (2.73 to 2.75 Å), 9.4 B–B (1.77 to 1.78 Å), 9.4 U–Os (2.96 Å) and 9.4 U–U (3.79 Å) bonds per nm², for the two new faces together.", "The slab is bare and stoichiometric. A learned potential (PET-OMat) chose its cut and starting positions, from which r²SCAN relaxed it. A reconstruction may have been missed, and no other thickness was tried.", "The values leave out spin–orbit coupling.", "The remaining notes are on the crystal's structure and ground state.", "A partly filled 5f shell has several states in r²SCAN, and a calculation can end in one that is up to 0.1 eV per atom above the lowest, with another gap and another ranking of the magnetic orders. In our tests, r²SCAN's volumes for metals with moments on uranium ran from 4% too small to 7% too large.", "DFT can miss strong correlation in the 5f bands of uranium, so the real states at the Fermi level may be quite different.", "r²SCAN can give a metal moments that are too large, or that the real one lacks, and can choose the wrong order."], "caution": "The crystal's structure or ground state is in some doubt; see the notes after the results.", "structure": {"cell": {"a": 7.351, "b": 9.446, "c": 3.55}, "sites": [["U", "4i", 0, 0.2004, 0], ["Os", "4g", 0.3104, 0, 0], ["B", "4h", 0.1213, 0, 0.5], ["B", "4j", 0, 0.4078, 0.5], ["B", "8q", 0.2227, 0.3411, 0.5]], "relaxed_in": "r²SCAN", "starting_structure": "a calculated one from the Materials Project", "slab": {"atoms": 24, "thickness_A": 11.6, "surface_cell": {"a": 3.55, "b": 5.99, "gamma": 90.0}}}, "values": {"surface_energy_J_per_m2": 2.78, "work_function_eV": 4.11, "tensile_surface_stress_averaged_over_directions_N_per_m": 3.8, "outer_atoms_move_out_from_slab_middle_A": {"B": -0.11}, "moment_within_spheres_of_topmost_atoms_μB": {"U": 1.77}, "their_moment_within_spheres_in_the_crystal_μB": {"U": 1.52}}, "ground_state": {"method": "r²SCAN", "program": "dft", "energy_above_hull_meV_per_atom": 0, "magnetic_order": "antiferromagnetic"}, "notes_on_the_results": {"notes": ["The remaining notes are on the crystal's structure and ground state.", "The ground state's moments on uranium are the spins alone, without the orbital moments that spin–orbit coupling brings. The real moments on uranium, and their order, may be quite different, and in many such metals they vanish.", "In its magnetic order, a distortion shifts atoms by up to 0.01 Å, which is averaged out in the structure that is given."]}, "run_times": {"this_property": ["The learned potential PET-OMat, first guess at the structure, which DFT may not use (24 atoms): 19 s on 4 vCPUs (Intel Xeon).", "The learned potential PET-OMat, screening and relaxations of candidate slabs, 4 runs: from 54 s (at most 96 atoms, 1 face) to 2.6 min (at most 200 atoms, 4 faces) on 16 vCPUs (AMD EPYC), summing to 7.0 min.", "r²SCAN relaxation in a fixed cell, with its SCF unconverged, 2 runs (120 atoms, 16 k-points, spin-polarised, cell with vacuum): 56 min to 2.1 h each on 16 vCPUs.", "r²SCAN relaxation in a fixed cell, out of memory (120 atoms, 16 k-points, spin-polarised, cell with vacuum): 4 s on 32 vCPUs (AMD EPYC).", "r²SCAN relaxation in a fixed cell, 2 runs (spin-polarised, cell with vacuum, 5 steps): 6.7 min (24 atoms, 77 k-points) and 23 min (72 atoms, 33 k-points) on 16 vCPUs.", "r²SCAN single point, 4 runs (spin-polarised): from 5.2 min (24 atoms, 160 k-points, cell with vacuum) to 31 min (72 atoms, 64 k-points, cell with vacuum) on 16 vCPUs, summing to 53 min.", "Together these used 72 vCPU-hours.", "These runs were for 3 cuts of its faces together."]}}